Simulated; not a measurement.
{"formula": "Ru2ZnSi", "space_group": "Cmcm", "property": "plasma frequency and Fermi velocity", "method": {"name": "r²SCAN", "program": "The DFT code and BoltzTraP2 26.3.1", "known_error": "In our tests on 28 metals, its plasma frequencies missed the measured ones by 13% in the median and were mostly too high, most of all in the magnets Fe and FeSn, at 1.7 and 2.6 times the measured."}, "notes": ["BoltzTraP2 interpolated the bands from 339 irreducible k-points. The sums over the Fermi surface are at 300 K, without spin–orbit coupling. The plasma frequency is Drude's, unscreened. All electrons are taken to have one mean free path λ, which isn't calculated. Correlations that make electrons heavier are left out."], "values": {"plasma_frequency_eV": 4.59, "rms_fermi_velocity_1e5_m_per_s": 5.03, "resistivity_times_mean_free_path_1e-16_ohm_m2": 13.3, "lowest_plasma_frequency_eV": 2.62, "highest_plasma_frequency_eV": 5.75, "resistivity_times_mean_free_path_along_best_axis_1e-16_ohm_m2": 8.53, "resistivity_times_mean_free_path_along_worst_axis_1e-16_ohm_m2": 28.8}, "structure": {"cell": {"a": 2.919, "b": 10.508, "c": 6.98}, "sites": [["Ru", "8f", 0, 0.1342, 0.0161], ["Zn", "4c", 0, 0.4801, 0.25], ["Si", "4c", 0, 0.7302, 0.25]], "relaxed_in": "r²SCAN", "starting_structure": "a calculated one from the Alexandria database"}, "ground_state": {"method": "r²SCAN", "program": "dft", "energy_above_hull_meV_per_atom": 31, "magnetic_order": "none"}, "notes_on_the_results": {"notes": ["The plasma frequency is 5.75 eV along c, 4.81 along a and 2.62 along b, with a root mean square of 4.59. On their own k-mesh, these sums have 0.42 states per eV and atom at the Fermi level.", "The resistivity times λ is 8.53 × 10⁻¹⁶ Ω m² along c, 13.4 along a and 28.8 along b, with a harmonic mean of 13.3."]}, "run_times": {"this_property": ["r²SCAN single point with band energies (8 atoms, 432 k-points, bands at 144 k-points): 18 s on 4 vCPUs (AMD EPYC).", "r²SCAN single point with band energies, 2 runs (8 atoms, 432 k-points): 8 s (bands at 339 k-points) and 11 s (bands at 320 k-points) on 16 vCPUs (AMD EPYC).", "BoltzTraP2, band interpolation and Boltzmann transport, 2 runs (8 atoms, 7 bands): 5 s (144 irreducible k-points) and 5 s (339 irreducible k-points) on 4 vCPUs (AMD EPYC).", "Together these used 6.9 vCPU-minutes."]}}